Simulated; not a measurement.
{"formula": "C16H14N6O", "space_group": "P-1", "property": "Bader charges", "method": {"name": "r²SCAN+rVV10, with Bader's analysis of the density", "program": "our DFT code", "known_error": "In our tests on over 100 crystals, our DFT code's and VASP's mean charges of an element differed by 0.01 e in the median, and by about 0.3 e at most, in perchlorates, where our DFT code's match a calculation with all the electrons."}, "notes": ["Sites are numbered by element in the order of the structure's list, and are given only where an element's atoms differ by 0.05 e or more.", "A Bader charge is not an oxidation state: in a salt it's usually smaller, and in an alloy it also counts how the atoms share the space.", "Our own script averages the atoms' charges, and gives any maximum of the density on a bond between two like atoms of a non-metal or metalloid to those atoms.", "The remaining notes are on the crystal's structure and ground state.", "In a crystal of molecules, the gap in r²SCAN+rVV10 was typically 35 to 45% narrower than by G₀W₀ in our tests."], "values": {"mean_charges_e": {"C": 0.25, "H": 0.14, "O": -1.22, "N": -0.8}, "charges_of_unlike_sites_e": {"C1": -0.04, "C2": -0.03, "C3": 0.36, "C4": 0.57, "C5": -0.03, "C6": -0.02, "C7": 1.07, "C8": -0.02, "C9": 0.5, "C10": -0.02, "C11": 0.38, "C12": 0.36, "C13": -0.01, "C14": 0.51, "C15": -0.02, "C16": 0.5, "H1": 0.15, "H2": 0.63, "H3": 0.06, "H4": 0.07, "H5": 0.14, "H6": 0.06, "H7": 0.12, "H8": 0.12, "H9": 0.14, "H10": 0.08, "H11": 0.1, "H12": 0.09, "H13": 0.08, "H14": 0.11, "N1": -0.85, "N2": -0.77, "N3": -0.85, "N4": -0.84, "N5": -0.74, "N6": -0.73}, "mean_basin_volumes_Å3": {"C": 10.5, "H": 5.8, "O": 16.7, "N": 11.7}}, "structure": {"cell": {"a": 8.434, "b": 8.546, "c": 10.611, "alpha": 97.58, "beta": 91.41, "gamma": 109.47}, "sites": [["C", "2i", 0.0095, 0.4427, 0.2256], ["C", "2i", 0.0362, 0.6974, 0.7136], ["C", "2i", 0.0364, 0.1764, 0.9196], ["C", "2i", 0.0422, 0.3087, 0.4056], ["C", "2i", 0.1376, 0.5898, 0.2795], ["C", "2i", 0.174, 0.4538, 0.4582], ["C", "2i", 0.176, 0.7413, 0.2104], ["C", "2i", 0.1851, 0.1507, 0.8912], ["C", "2i", 0.2104, 0.1873, 0.7665], ["C", "2i", 0.2208, 0.5929, 0.395], ["C", "2i", 0.2663, 0.0412, 0.3254], ["C", "2i", 0.298, 0.579, 0.0452], ["C", "2i", 0.3862, 0.6211, 0.9405], ["C", "2i", 0.3903, 0.7852, 0.9316], ["C", "2i", 0.4189, 0.1527, 0.3795], ["C", "2i", 0.4687, 0.9375, 0.635], ["H", "2i", 0.0341, 0.8376, -0.003], ["H", "2i", 0.0294, 0.1998, 0.5556], ["H", "2i", 0.0581, 0.5609, 0.8637], ["H", "2i", 0.1367, 0.8109, 0.7551], ["H", "2i", 0.1439, 0.0537, 0.3166], ["H", "2i", 0.2345, 0.4594, 0.5509], ["H", "2i", 0.264, 0.111, 0.9523], ["H", "2i", 0.2653, 0.4675, 0.0896], ["H", "2i", 0.3134, 0.183, 0.7092], ["H", "2i", 0.3216, 0.7052, 0.4366], ["H", "2i", 0.3364, 0.8983, 0.6041], ["H", "2i", 0.439, 0.5432, 0.8794], ["H", "2i", 0.4431, 0.2804, 0.4234], ["H", "2i", 0.4498, 0.866, 0.8637], ["O", "2i", 0.0152, 0.8271, 0.5353], ["N", "2i", 0.0181, 0.7723, 0.184], ["N", "2i", 0.0871, 0.233, 0.7209], ["N", "2i", 0.2508, 0.7124, 0.0907], ["N", "2i", 0.2932, 0.8956, 0.2838], ["N", "2i", 0.3097, 0.8412, 0.023], ["N", "2i", 0.4551, 0.907, 0.3056]], "relaxed_in": "r²SCAN+rVV10", "starting_structure": "a measured one from the Crystallography Open Database"}, "ground_state": {"method": "r²SCAN+rVV10", "program": "our DFT code", "energy_above_hull_meV_per_atom": 283, "magnetic_order": "none"}, "notes_on_the_results": {"notes": ["The basins leave out 6% of the cell, where the density is under 0.001 electrons per bohr³."]}, "run_times": {"this_property": ["Our DFT code, r²SCAN+rVV10 single point with Bader charges (74 atoms, 64 k-points): 78 s on 16 vCPUs (Intel Xeon)."]}}